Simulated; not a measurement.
{"formula": "InTeCl", "space_group": "P2_1/c", "property": "surface energy and band edges", "of": {"face": "(0 1 0)", "termination": "Cl, with In at 0.64 Å beneath it as cut"}, "method": {"name": "r²SCAN+rVV10 on a slab, with HSE06 for the band edges that are marked so", "program": "dft", "known_error": "In our tests on ten faces, ionisation energies were on average 0.4 eV off in HSE06 and 0.8 in r²SCAN, and up to 1.1 and 1.7 too low (MgO), and seven faces' affinities 0.3 and 0.4 eV off on average, and up to 0.9 and 1.2; the surface energy is untested."}, "notes": ["The band edges are the crystal's own, and leave out the face's states in the gap.", "Layers, chains or molecules can stay where the learned potential left them, with forces under the limit, so the outer atoms' moves are unsure.", "The cut breaks 3.8 In–Cl (2.44 Å) and 3.8 In–Te (2.79 Å) bonds per nm², for the two new faces together.", "The slab is bare and stoichiometric. A learned potential (PET-OMat) chose its cut and starting positions, from which r²SCAN+rVV10 relaxed it, with its middle held. A reconstruction may have been missed.", "The remaining notes are on the crystal's structure and ground state.", "The gap in r²SCAN+rVV10 is typically 20 to 30% too narrow, by our tests.", "With spin–orbit coupling a gap in r²SCAN+rVV10 is usually too narrow, so it needn't be nearer the real one than the gap without."], "caution": "Some of these results are doubtful; see the notes after them.", "values": {"surface_energy_J_per_m2": 0.35, "ionisation_energy_eV": 7.05, "electron_affinity_eV": 4.92, "ionisation_energy_hse06_eV": 7.32, "electron_affinity_hse06_eV": 4.79, "gap_at_face_eV": 1.65, "filled_surface_states_above_valence_top_eV": 0.48, "tensile_surface_stress_averaged_over_directions_N_per_m": 0.1, "outer_atoms_move_out_from_slab_middle_A": {"Cl": 0.58}}, "structure": {"cell": {"a": 7.413, "b": 14.213, "c": 7.059, "beta": 93.99}, "sites": [["In", "4e", 0.1777, 0.1889, 0.3678], ["In", "4e", 0.2066, 0.0246, 0.8727], ["Te", "4e", 0.1599, -0.0017, 0.2658], ["Te", "4e", 0.3988, 0.1725, 0.7264], ["Cl", "4e", 0.0662, 0.7341, 0.475], ["Cl", "4e", 0.3896, 0.6025, 0.2665]], "relaxed_in": "r²SCAN+rVV10", "starting_structure": "a calculated one from the Materials Project", "slab": {"atoms": 48, "thickness_A": 28.4, "surface_cell": {"a": 7.06, "b": 7.41, "gamma": 94.0}}}, "ground_state": {"method": "r²SCAN+rVV10", "program": "dft", "energy_above_hull_meV_per_atom": 1, "magnetic_order": "none"}, "notes_on_the_results": {"notes": ["Relaxing moves Cl atoms by up to 2.5 Å, so the values are of a face that has rearranged, and may no longer end as it was cut.", "The values leave out spin–orbit coupling, which takes the crystal's gap from 2.13 to 1.99 eV, and can move both band edges.", "The remaining notes are on the crystal's structure and ground state.", "The ground state's band edges weren't searched for again with spin–orbit coupling, so its gap with that may be too wide."]}, "run_times": {"this_property": ["The learned potential PET-OMat, first guess at the structure, which DFT may not use (24 atoms): 13 s on 4 vCPUs (AMD EPYC).", "The learned potential PET-OMat, screening and relaxations of candidate slabs, 3 runs (at most 128 atoms): from 58 s (1 face) to 9.1 min (14 faces) on 16 vCPUs (AMD EPYC), summing to 12 min.", "r²SCAN+rVV10 relaxation in a fixed cell, 6 runs (cell with vacuum): from 37 s (72 atoms, 6 k-points, 4 steps) to 95 s (48 atoms, 3 k-points, 8 steps) on 16 vCPUs, summing to 7.0 min.", "r²SCAN+rVV10 single point, 10 runs: from 8 s (48 atoms, 2 k-points, cell with vacuum) to 63 s (48 atoms, 6 k-points, cell with vacuum) on 16 vCPUs, summing to 3.9 min.", "r²SCAN+rVV10 single point, 2 runs (24 atoms): 29 s (18 k-points) and 32 s (4 k-points, cell with vacuum) on 4 vCPUs (Intel Xeon).", "r²SCAN+rVV10 single point with band energies, 4 runs: from 12 s (24 atoms, 18 k-points, bands at 1 k-point) to 4.3 min (72 atoms, 6 k-points, bands at 17 k-points, cell with vacuum) on 16 vCPUs (Intel Xeon), summing to 8.3 min.", "r²SCAN+rVV10 single point with band energies (24 atoms, 12 k-points, bands at 1 k-point): 26 s on 4 vCPUs (Intel Xeon).", "HSE06 single point with band energies (24 atoms, 12 k-points, bands at 3 k-points): 43 s on 32 vCPUs (AMD EPYC).", "HSE06 single point, 3 runs (cell with vacuum): from 54 s (24 atoms, 4 k-points) to 2.3 min (48 atoms, 2 k-points) on 16 vCPUs (Intel Xeon), summing to 5.0 min.", "Together these used 10 vCPU-hours.", "These runs were for 3 cuts of its faces together."]}}